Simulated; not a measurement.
{"formula": "PdSe", "space_group": "P6_3/mmc", "property": "band gap", "method": {"name": "HSE06, without phonons or spin–orbit coupling", "program": "dft", "known_error": "In our tests HSE06 closed several narrow gaps, of up to 0.3 eV, and an optical one of 0.75 eV. A zero can also be false where the real crystal has a lower symmetry."}, "notes": ["The calculation keeps the crystal's symmetry, so it could miss a gap that needs orbitals or charges to order, or atoms to pair."], "caution": "The crystal's structure or ground state is in some doubt; see the notes after the results.", "values": {"band_gap_eV": 0.0}, "measured": ["Measured on PdSe (B34, P42/m): band gap 0.2 eV (polycrystal, thermal gap, n-type).", "Measured on PdSe (P42/m): band gap 0.2 eV (thermal gap)."], "structure": {"cell": {"a": 3.833, "c": 5.781}, "sites": [["Pd", "2a", 0, 0, 0], ["Se", "2c", "1/3", "2/3", 0.25]], "relaxed_in": "r²SCAN", "starting_structure": "a calculated one from the Alexandria database"}, "ground_state": {"method": "r²SCAN", "program": "dft", "energy_above_hull_meV_per_atom": 90, "band_gap_eV": 0.0, "magnetic_order": "none"}, "notes_on_the_results": {"notes": ["The remaining notes are on the crystal's structure and ground state.", "The crystal lies 90 meV per atom above another structure of this formula, a measured one (COD 8101145) in space group P4_2/mbc."]}, "run_times": {"this_property": ["HSE06 single point with band energies (4 atoms, 245 k-points, bands at 9 k-points): 17 s on 16 vCPUs (AMD EPYC).", "HSE06 single point (4 atoms, 245 k-points): 8 s on 16 vCPUs (AMD EPYC).", "Together these used 6.7 vCPU-minutes."]}}